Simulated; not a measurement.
{"formula": "Tl3PaI2Cl6", "space_group": "C2/m", "property": "orbital make-up of the electronic states", "method": {"name": "r²SCAN+rVV10, with Löwdin's projections of the states", "program": "our DFT code", "known_error": "In our tests on 61 crystals, our DFT code and VASP agreed within 0.05 eV on a centre and 1 point on a share nine times in ten, but another choice of orbitals often changes a share by 10 to 60% of itself, and typically moves a centre by 0.1 eV, or by 0.3 for an early metal's d and 0.7 for a metal's p."}, "notes": ["Our DFT code projects the states on free atoms' orbitals, made orthogonal by Löwdin's method, and our own script averages over energy, so counts and shares are approximate.", "A shell's centre is the mean energy of the middle 80% of its filled states, over all its element's atoms, and its marks are the means around their 10% and 90% points. Its count includes its share of the bonds, so a formally empty shell has one too.", "Energies are from the valence-band top, and states are counted down to −12 eV, or −17 for Tl 6s, Tl 6p, Pa 6d, I 5p and Cl 3p. A shell may have gaps between its marks, so its centre is a mean and needn't be a level. Weight in a distant band can pull a mark far out, and the centre too.", "In reality the 5f states of Pa are much changed by spin–orbit coupling and by correlation, which are left out, so their figures are only a rough guide.", "The shares of the highest filled and the lowest empty state are means over any states that are degenerate with them. Those within 0.3 eV can differ, since a flatter band nearby can outweigh that state.", "The rest of the states lies in shells that aren't named, such as most elements' outer s, or in no orbital, as between the atoms. Most metals' empty p shells aren't projected on, so their neighbours' counts and shares take in part of that weight.", "The d shell of Pa is wide enough to take in part of the neighbours' states, so its weight in the filled states can be too high.", "These states are calculated without spin–orbit coupling, which would split I 5p and Tl 6p, and could mix or swap the make-up of the band edges.", "The remaining notes are on the crystal's structure and ground state.", "Few compounds of Pa have been made, so a missing competing phase is likelier than usual.", "The ground state's two gaps alone don't show whether spin–orbit coupling has inverted the bands.", "Where empty 5f levels set the gap, that in r²SCAN+rVV10 can be far narrower than a hybrid functional's, and we haven't tested it against measurement.", "With spin–orbit coupling a gap in r²SCAN+rVV10 is usually too narrow, unless the bands are inverted, so it needn't be nearer the real one than the gap without."], "structure": {"cell": {"a": 17.195, "b": 8.799, "c": 5.681, "beta": 90.74}, "sites": [["Tl", "2a", 0, 0, 0], ["Tl", "4f", 0.25, 0.25, 0.5], ["Pa", "2d", 0, 0.5, 0.5], ["I", "4i", 0.1943, 0, 0.9267], ["Cl", "4i", 0.3797, 0, 0.2377], ["Cl", "8j", 0.0685, 0.2913, 0.2659]], "relaxed_in": "r²SCAN+rVV10", "starting_structure": "a calculated one from the Alexandria database"}, "values": {"filled_shells": {"Tl 6s": {"electrons_per_atom": 2.0, "centre_eV": -4.2, "lower_mark_eV": -5.4, "upper_mark_eV": -1.2}, "Tl 6p": {"electrons_per_atom": 0.8, "centre_eV": null, "lower_mark_eV": null, "upper_mark_eV": -0.9}, "Pa 6d": {"electrons_per_atom": 2.5, "centre_eV": null, "lower_mark_eV": null, "upper_mark_eV": -3.4}, "Pa 5f": {"electrons_per_atom": 1.6, "centre_eV": -3.12, "lower_mark_eV": -3.9, "upper_mark_eV": -1.9}, "I 5p": {"electrons_per_atom": 5.3, "centre_eV": -0.86, "lower_mark_eV": -2.4, "upper_mark_eV": -0.2}, "Cl 3p": {"electrons_per_atom": 5.2, "centre_eV": -3.45, "lower_mark_eV": -4.8, "upper_mark_eV": -2.5}}, "shares_within_0.3_eV_of_the_valence_band_top_percent": {"I 5p": 80, "Tl 6s": 13, "Cl 3p": 2, "Tl 6p": 2, "Pa 5f": 2, "the rest": 1}, "shares_within_0.3_eV_of_the_conduction_band_bottom_percent": {"Pa 5f": 96, "Cl 3p": 3, "the rest": 1}, "shares_of_the_highest_filled_state_percent": {"I 5p": 80, "Tl 6s": 17, "Pa 5f": 1, "Cl 3p": 1, "the rest": 1}, "shares_of_the_lowest_empty_state_percent": {"Pa 5f": 99}}, "ground_state": {"method": "r²SCAN+rVV10", "program": "our DFT code", "energy_above_hull_meV_per_atom": 57, "magnetic_order": "none"}, "notes_on_the_results": {"notes": ["Part of Tl 6p lies far down, among the s bands, which pull its lower mark down to −13.0 eV, and can pull its centre too, which comes out at −3.79 eV, so neither is given as a value.", "Part of Pa 6d lies far down, among the s bands, which pull its lower mark down to −15.8 eV, and can pull its centre too, which comes out at −6.59 eV, so neither is given as a value."]}, "run_times": {"this_property": ["Our DFT code, r²SCAN+rVV10 single point with density of states (12 atoms, 80 k-points, 490-point k-mesh for the density of states): 49 s on 16 vCPUs (Intel Xeon)."]}}